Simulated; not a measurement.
{"formula": "Rb2Pt3ZrS6", "space_group": "Fmmm", "property": "electric field gradients and quadrupole couplings", "method": {"name": "r²SCAN", "program": "dft", "known_error": "In our tests on 74 crystals, 83 quadrupole couplings of various elements lay typically 10% from the measured ones, and within 25% four times in five, though small ones can be far off."}, "notes": ["The gradients are for atoms at rest. Vzz is the tensor's principal value of largest size. A coupling is the size of eQVzz/h, for the isotope's tabulated quadrupole moment Q (Stone, IAEA, INDC(NDS)-0833, 2021). A site's number counts its element's sites in the structure's order.", "Spin–orbit coupling is left out, which can move the gradients at and beside Pt. In our tests it moved some heavy elements' by next to nothing, and Bi's in Bi₂Se₃ by over half.", "The remaining notes are on the crystal's structure and ground state.", "The gap in r²SCAN is typically 20 to 30% too narrow, by our tests."], "caution": "Some of these results are doubtful; see the notes after them.", "structure": {"cell": {"a": 9.703, "b": 14.538, "c": 16.835}, "sites": [["Rb", "8f", 0.25, 0.25, 0.25], ["Rb", "8h", 0, 0.1729, 0], ["Pt", "8g", 0.3327, 0, 0], ["Pt", "16n", 0.1666, 0, 0.1638], ["Zr", "8i", 0, 0, 0.3333], ["S", "16m", 0, 0.1057, 0.2077], ["S", "32p", 0.1832, 0.1068, 0.3963]], "relaxed_in": "r²SCAN", "starting_structure": "a guess, made by putting other elements into another crystal's structure, and relaxing or resizing it with learned potentials"}, "values": {"sites": {"Rb1": {"Vzz_1e21_V_per_m2": 0.52, "asymmetry": 0.49, "Vzz_axis": "along a", "isotope": "87Rb", "quadrupole_coupling_size_MHz": 1.69, "highest_NQR_line_MHz": 0.879}, "Rb2": {"Vzz_1e21_V_per_m2": 1.85, "asymmetry": 0.07, "Vzz_axis": "along b", "isotope": "87Rb", "quadrupole_coupling_size_MHz": 5.98, "highest_NQR_line_MHz": 2.99}, "Pt1": {"Vzz_1e21_V_per_m2": null}, "Pt2": {"Vzz_1e21_V_per_m2": null}, "Zr": {"Vzz_1e21_V_per_m2": -5.21, "asymmetry": 0.04, "isotope": "91Zr", "quadrupole_coupling_size_MHz": 22.2, "highest_NQR_line_MHz": 6.65}, "S1": {"Vzz_1e21_V_per_m2": -8.85, "asymmetry": 0.46, "isotope": "33S", "quadrupole_coupling_size_MHz": 14.8, "highest_NQR_line_MHz": 7.68}, "S2": {"Vzz_1e21_V_per_m2": -9.33, "asymmetry": 0.42, "isotope": "33S", "quadrupole_coupling_size_MHz": 15.7, "highest_NQR_line_MHz": 8.06}}}, "ground_state": {"method": "r²SCAN", "program": "dft", "energy_above_hull_meV_per_atom": 0, "magnetic_order": "none"}, "notes_on_the_results": {"notes": ["In 10²¹ V/m², Vzz comes out as +7.6 (asymmetry 0.97) at Pt1 and +7.87 (asymmetry 0.96) at Pt2. That isn't given as a value, since it's what is left of large parts that cancel, on which our codes have disagreed.", "Where the asymmetry is near 1, Vzz's sign and axis say little."]}, "run_times": {"this_property": ["r²SCAN single point with electric field gradients (24 atoms, 72 k-points): 16 s on 16 vCPUs (Intel Xeon)."]}}